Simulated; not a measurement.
{"formula": "LaPt2Zn3", "space_group": "P6/mmm", "property": "Bader charges", "method": {"name": "r²SCAN, with Bader's analysis of the density", "program": "our DFT code", "known_error": "In our tests on over 100 crystals, our DFT code's and VASP's mean charges of an element differed by 0.01 e in the median, and by about 0.3 e at most, in perchlorates, where our DFT code's match a calculation with all the electrons."}, "notes": ["A Bader charge is not an oxidation state: in a salt it's usually smaller, and in an alloy it also counts how the atoms share the space.", "Our own script averages the atoms' charges, and gives any maximum of the density on a bond between two like atoms of a non-metal or metalloid to those atoms.", "Electrons between the atoms, as in an electride, count as an atom's unless the density has a maximum there.", "The values leave out spin–orbit coupling."], "structure": {"cell": {"a": 5.461, "c": 4.21}, "sites": [["La", "1a", 0, 0, 0], ["Pt", "2c", "1/3", "2/3", 0], ["Zn", "3g", 0.5, 0, 0.5]], "relaxed_in": "r²SCAN", "starting_structure": "a calculated one from the Open Quantum Materials Database"}, "values": {"mean_charges_e": {"La": 1.51, "Pt": -1.08, "Zn": 0.22}, "mean_basin_volumes_Å3": {"La": 22.2, "Pt": 21.7, "Zn": 14.4}}, "ground_state": {"method": "r²SCAN", "program": "our DFT code", "energy_above_hull_meV_per_atom": 29, "magnetic_order": "none"}, "run_times": {"this_property": ["Our DFT code, r²SCAN single point with Bader charges (6 atoms, 972 k-points): 19 s on 4 vCPUs (AMD EPYC)."]}}